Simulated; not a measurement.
{"formula": "LiPbRhF6", "space_group": "P-31c", "property": "spin–orbit splittings at the band edges", "method": {"name": "r²SCAN with spin–orbit coupling", "program": "dft", "known_error": "In our tests on 11 semiconductors with no atom heavier than tellurium, r²SCAN's split-off energies were typically 5% under the measured ones (in Carrier and Wei, arXiv:cond-mat/0403409), while its gaps are usually too narrow, and its spin splittings have had only one test against measurement (Sakano et al., arXiv:1205.3005)."}, "notes": ["The bands, and so the gap, were made self-consistent with spin–orbit coupling, with no atom moved.", "The crystal has an inversion, which with time reversal keeps every level twofold, so no band's spins are split.", "Coordinates of k are in the reciprocal axes of the conventional cell.", "The remaining notes are on the crystal's structure and ground state.", "In our tests on compounds of Rh, Ir, Pd, Pt or Au with oxygen or a halogen, the gap in r²SCAN was typically 30 to 50% narrower than HSE06's, which may itself be too wide."], "values": {"r²SCAN_gap_without_the_coupling_eV": 2.31, "r²SCAN_gap_with_the_coupling_eV": 2.22, "valence_top_at": "near k = (0.67, −0.33, 0.33)", "conduction_bottom_at": "M", "valence_spin_splitting_meV": 0, "valence_spin_splitting_coefficient_α_eV_Å": 0, "conduction_spin_splitting_meV": 0, "conduction_spin_splitting_coefficient_α_eV_Å": 0}, "structure": {"cell": {"a": 5.24, "c": 10.681}, "sites": [["Li", "2c", "1/3", "2/3", 0.25], ["Pb", "2b", 0, 0, 0], ["Rh", "2d", "2/3", "1/3", 0.25], ["F", "12i", 0.0077, 0.3653, 0.6464]], "relaxed_in": "r²SCAN", "starting_structure": "a calculated one from the Alexandria database"}, "ground_state": {"method": "r²SCAN", "program": "dft", "energy_above_hull_meV_per_atom": 9, "magnetic_order": "none"}, "notes_on_the_results": {"notes": ["Without the coupling, neither edge is a threefold level that lies clear of the other bands, so no split-off energy is given."]}, "run_times": {"this_property": ["r²SCAN+SOC single point with band energies (18 atoms, 48 k-points, with a search for the band edges over many further k-points): 8 s on 16 vCPUs (Intel Xeon)."]}}